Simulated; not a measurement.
{"formula": "MgI2", "space_group": "P-3m1", "property": "relaxed structure and ground state", "method": {"name": "revPBE", "program": "dft", "in_general": "The crystal is relaxed with density functional theory in a plane-wave PAW code, using revPBE, a GGA functional, with spin. DFT starts from a learned potential's guess (PET-MAD or PET-OMat) where that lies near the starting structure, and from the starting structure too where the guess goes far. A few collinear magnetic orders are tried wherever a moment survives, and the relaxation keeps the starting symmetry unless such an order lowers it. All this is at 0 K, for perfectly ordered crystals, without zero-point energy, spin–orbit coupling, a Hubbard U or long-range dispersion forces.", "caveats": ["Spin–orbit coupling, which is left out, may narrow this gap. In our tests on 207 iodides, pooled over methods from PBE and r²SCAN to hybrids and G₀W₀, it took 0.2 eV off the gap in the median, and up to 0.5."]}, "caution": "Some of these results are doubtful; see the notes after them.", "structure": {"cell": {"a": 4.267, "c": 9.494}, "sites": [["Mg", "1a", 0, 0, 0], ["I", "2d", "1/3", "2/3", 0.1766]], "relaxed_in": "revPBE", "starting_structure": "a measured one from the Crystallography Open Database", "before_relaxation": {"space_group": "P-3m1", "cell": {"a": 4.154, "c": 6.862}, "sites": [["Mg", "1a", 0, 0, 0], ["I", "2d", "1/3", "2/3", 0.2424]]}}, "values": {"volume_Å3_per_atom": 49.9, "density_g_per_cm3": 3.09, "formation_energy_eV_per_atom": -1.056, "band_gap_eV": 3.75, "least_direct_gap_eV": 3.89, "magnetic_order": "none"}, "measured": ["Measured at 150 K: a = 4.154 Å and c = 6.862 Å (Brogan et al., Acta Crystallographica C, 2003; COD 2013551). The relaxed volume is 46.0% larger. In the measured cell, the relaxed fractional coordinates put every atom within 0.46 Å of its measured place."], "notes_on_the_results": {"notes": ["Relaxed MgI₂: space group P-3m1, 3 atoms in the primitive cell, 49.90 Å³ per atom, 3.09 g/cm³", "Neighbours: Mg has 6 I at 2.98 Å [MgI₆ octahedron]. I has 3 Mg at 2.98 Å.", "The strongest bonds, judged by their lengths, form layers, and the shortest contact between those is I–I at 6.62 Å.", "DFT ends in this structure from a learned potential's guess, which lay near the starting structure.", "Formation energy: −1.056 eV per atom, from hcp Mg (space group P6_3/mmc) and solid I₂ (space group Cmce).", "Magnetism: no moments survive from a start with parallel spins.", "Band gap (revPBE): 3.75 eV, indirect, from Γ to L. The least direct gap is 3.89 eV, at Γ. Spin–orbit coupling, which is left out, may narrow this gap. In our tests on 207 iodides, pooled over methods from PBE and r²SCAN to hybrids and G₀W₀, it took 0.2 eV off the gap in the median, and up to 0.5."], "on_the_method": {"caveats": ["Its layers, chains or molecules are all but unbound in this functional, so its volume probably depends on where the relaxation stopped."]}}, "run_times": {"this_calculation": ["revPBE single point (3 atoms, 144 k-points, spin-polarised): 3 s on 4 vCPUs (AMD EPYC).", "revPBE relaxation, 3 runs (3 atoms): from 3 s (81 k-points, 2 steps) to 7 s (144 k-points, 15 steps) on 4 vCPUs (AMD EPYC), summing to 16 s.", "revPBE single point with band energies, 6 runs (3 atoms, 81 k-points): from 2 s (bands at 32 k-points) to 3 s (bands at 6 k-points) on 4 vCPUs (AMD EPYC), summing to 14 s.", "Together these used 2.2 vCPU-minutes."]}}